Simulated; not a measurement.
{"material": "amorphous SiO₂/largely crystalline HfO₂ with an oxide layer of 75% Tc and 25% B", "family": "dipole layers between amorphous silica and largely crystalline hafnia", "design": {"dopant": "B", "codopant": "Tc", "share": 75}, "added_cations_1e14_per_cm2": {"B": 1.81, "Tc": 5.44}, "method": "Learned potentials made this structure. NEP89 quenched the two films, and PET-MAD relaxed them, and then, with every mass set to 25 u, melted the middle of the stack at 5000 K, held it at 3200 K for 4.5 ps, cooled it to 1400 K in 9 ps and then to 100 K, and relaxed it. r²SCAN at 500 eV (PAW, Γ point, dipole correction) then relaxed it for up to 12 steps, towards 0.12 eV/Å. Atoms tagged 0 stayed where the potentials put them, and those tagged 2 moved as one body. The undoped stacks' and crystalline oxides' values were calculated beforehand in the DFT code, with the same PAW files. A threshold shift is the vacuum step of a blank, which is the same stack with a layer of HfO₂, less this stack's. In trials with Tc alone, no chain of bonds joined the silica to the hafnia in 8 of 11 cells. The shift of such a cell is that of two separate faces with the oxide between them, and not of a bonded gate stack.", "check_against_measurements": "This method missed its check: for six elements, differences between mean shifts were 0.32 V off, where 0.25 was allowed and predicting no change gives 0.44. That supports a large change's direction, and not its size. The other quantities are unchecked. No measured shift was compared for B. No measured shift was compared for Tc.", "limits": "There is no silicon channel, gate metal or fixed charge, and the layer was put at the interface by hand. The potentials have no explicit long-range electrostatics. PET-MAD's energies favour large dipoles more than r²SCAN's do, so it probably exaggerates differences between layers. The slab's free faces can set its gap. The melt's height is fixed by an assumed volume for each oxide, which the added thickness mostly repeats.", "note": "This is one small glass. Its step scatters from glass to glass by 0.6 to 1.2 V, depending on the layer, so only the mean of many is a prediction. A state's shares are as the DFT code divides it among the atoms, and another division would give other shares.", "zero_of_the_shifts": "The blank only adds HfO₂ to HfO₂, which should shift nothing, yet its vacuum step lies 0.26 ± 0.05 V from that of the stack with no layer, for an unknown cause. So the zero of these shifts is unsure by about that much, and those from the blank were mostly more negative than the measured ones.", "left_out_of_the_mean_because": "the gap was under 0.2 eV", "r2SCAN": {"vacuum_step_hafnia_less_silica_eV": 0.294, "slab_gap_eV": 0.004, "highest_filled_state_shares": {"Si": 0.0, "O": 0.93, "Hf": 0.05, "Tc": 0.02, "B": 0.0}, "lowest_empty_state_shares": {"Si": 0.02, "O": 0.49, "Hf": 0.0, "Tc": 0.49, "B": 0.0}, "threshold_shift_V": -1.542, "largest_force_left_eV_per_angstrom": 0.352, "dopants": {"B": {"effective_coordination_number": 2.48, "oxygen_bond_angstrom": 1.315, "share_of_its_oxygens_on_Si": 0.2, "share_of_its_oxygens_on_Hf": 0.4}, "Tc": {"effective_coordination_number": 3.84, "oxygen_bond_angstrom": 1.726, "share_of_its_oxygens_on_Si": 0.17, "share_of_its_oxygens_on_Hf": 0.25}}, "Si_O_Si_bridges": 45, "oxygens_on_one_Si": 6, "O_O_bonds": 0}, "structure_from_the_learned_potentials": {"cell_angstrom": [10.5, 10.5, 31.0], "elements": "Si O O O O O O Si O Si O O Si O Si Si O O O O O O O Si O Si Si Si O Si O O Si O Si O O O Si Si O O O O O O Si Si O O O O O O Si Si O O O O O Si Si O O O O Si O Si O Si Hf O O Hf O O Hf Hf Hf O O Hf O O Hf O O O O O O Hf Hf O O Hf O O O O O O O O Hf O O Hf O O Hf Hf O O Hf O O O O O O Hf O Hf O O O Hf O O O Hf Hf Hf Hf O O O O O Hf Hf O Tc O Tc O O O O O O O O O Tc Tc O Tc O O O O O O O O O O Tc B O O B", "tags": "11101010101011101001100101010110001111101001011000011100110100110100000121111222111222112121221211121112111222122122121122212111121221212121222211111111111111111111111111111111", "positions_angstrom": [[2.314, 8.434, 13.807], [2.084, 10.446, 10.682], [6.533, 5.085, 17.23], [4.388, 4.452, 5.976], [1.753, 6.298, 10.93], [7.135, 4.186, 5.909], [2.445, 2.114, 11.848], [8.097, 5.47, 6.285], [2.494, 8.391, 12.169], [2.338, 1.19, 5.721], [6.443, 1.356, 9.727], [5.652, 2.505, 7.354], [5.717, 6.305, 8.914], [7.148, 6.569, 9.668], [0.27, 5.71, 11.406], [0.326, 8.301, 8.346], [8.544, 8.647, 13.304], [5.387, 7.601, 7.954], [7.51, 8.94, 6.887], [6.357, 2.181, 12.291], [8.391, 7.892, 18.384], [2.685, 3.723, 7.688], [7.8, 0.941, 7.478], [1.747, 3.306, 11.007], [9.202, 10.196, 5.332], [6.136, 0.926, 11.241], [0.176, 9.542, 5.663], [3.303, 5.757, 10.917], [9.549, 5.746, 5.584], [3.189, 1.064, 10.847], [10.211, 6.622, 12.628], [5.148, 8.707, 5.692], [6.307, 1.23, 8.125], [0.181, 9.492, 7.277], [1.516, 8.999, 10.991], [8.118, 9.982, 16.433], [9.329, 7.87, 8.952], [4.394, 6.311, 9.868], [8.693, 6.356, 9.128], [5.132, 10.328, 5.948], [6.278, 7.796, 12.192], [1.743, 5.409, 5.748], [5.978, 4.854, 8.19], [3.074, 4.198, 10.658], [0.517, 6.892, 7.555], [3.471, 1.727, 9.382], [4.775, 10.094, 14.885], [0.481, 6.482, 5.981], [0.49, 7.967, 5.196], [2.345, 2.781, 5.263], [3.814, 0.568, 5.403], [7.1, 10.228, 11.726], [1.454, 8.438, 9.464], [0.629, 4.164, 11.798], [2.765, 4.144, 6.118], [6.256, 7.944, 6.623], [9.662, 5.653, 10.233], [6.091, 9.558, 14.078], [8.501, 5.274, 7.86], [4.586, 0.496, 11.424], [6.557, 0.323, 5.286], [7.849, 10.387, 6.216], [7.053, 9.088, 12.872], [0.001, 8.989, 11.565], [1.267, 0.123, 5.091], [1.156, 2.739, 9.575], [5.297, 0.058, 7.574], [2.272, 2.344, 8.434], [1.971, 1.234, 7.304], [5.749, 4.013, 6.8], [7.004, 6.656, 6.005], [10.072, 8.228, 12.946], [9.961, 2.173, 25.474], [4.675, 7.304, 21.651], [7.224, 3.933, 22.264], [0.743, 5.526, 21.807], [9.598, 6.055, 20.736], [3.563, 3.922, 25.9], [2.121, 7.421, 24.379], [4.712, 5.67, 25.467], [3.75, 9.21, 17.907], [9.727, 2.121, 20.074], [6.966, 9.247, 20.283], [9.959, 5.672, 25.482], [5.961, 5.671, 23.882], [6.003, 0.42, 25.848], [0.601, 2.222, 21.714], [9.926, 0.538, 22.028], [8.811, 7.424, 25.909], [7.237, 2.209, 20.349], [8.815, 0.429, 25.908], [7.098, 0.431, 22.297], [8.812, 3.921, 25.904], [4.71, 9.168, 25.472], [0.614, 9.266, 21.8], [0.711, 9.166, 23.897], [5.293, 7.408, 17.999], [8.434, 3.916, 20.555], [9.44, 4.487, 18.602], [0.754, 3.924, 25.847], [9.363, 8.797, 21.106], [2.78, 7.789, 16.873], [4.593, 1.886, 19.678], [3.239, 9.169, 24.085], [1.501, 7.408, 22.18], [1.717, 1.939, 20.025], [5.703, 5.616, 21.782], [8.49, 2.174, 24.085], [0.755, 0.422, 25.847], [7.376, 7.423, 24.375], [4.726, 1.217, 14.509], [3.563, 7.42, 25.899], [9.962, 9.172, 25.484], [5.753, 2.213, 21.746], [8.489, 9.175, 24.098], [3.235, 5.671, 24.083], [3.086, 0.473, 20.409], [0.718, 2.171, 23.891], [4.718, 3.902, 21.709], [1.972, 0.443, 22.239], [0.709, 5.675, 23.895], [3.242, 2.17, 24.09], [6.004, 3.927, 25.847], [8.412, 0.393, 20.67], [3.564, 0.419, 25.903], [8.113, 7.432, 20.386], [1.861, 3.892, 22.292], [9.881, 3.875, 21.927], [5.956, 6.593, 14.601], [7.377, 0.424, 24.38], [1.349, 9.781, 20.034], [8.488, 5.674, 24.094], [6.003, 7.417, 25.843], [0.518, 0.766, 18.679], [7.374, 3.924, 24.375], [5.578, 9.107, 21.68], [4.71, 2.171, 25.479], [7.16, 7.389, 22.235], [5.964, 2.177, 23.897], [0.294, 2.0, 17.084], [0.753, 7.423, 25.857], [5.964, 9.167, 23.89], [2.125, 3.92, 24.374], [2.126, 0.42, 24.376], [4.076, 5.974, 12.365], [0.474, 5.319, 18.476], [3.346, 9.577, 14.316], [0.305, 2.444, 15.335], [1.522, 5.087, 19.867], [0.713, 8.665, 14.031], [1.881, 2.739, 14.805], [4.925, 9.852, 16.439], [7.303, 2.378, 14.963], [7.042, 5.564, 20.206], [0.314, 9.629, 17.198], [2.662, 0.287, 18.186], [4.221, 9.33, 19.846], [5.806, 6.212, 12.981], [5.918, 2.499, 14.064], [9.394, 7.731, 15.918], [5.055, 5.748, 17.628], [4.593, 0.477, 21.826], [4.933, 2.732, 17.317], [3.877, 5.779, 16.206], [0.327, 6.976, 18.225], [9.206, 10.417, 18.881], [1.294, 4.728, 17.133], [9.852, 3.811, 15.061], [4.41, 5.034, 19.009], [2.747, 7.064, 14.58], [5.203, 4.024, 14.132], [9.2, 8.9, 17.123], [3.073, 6.904, 15.908], [10.168, 1.166, 14.424], [6.954, 5.143, 12.408], [4.753, 2.333, 18.47]]}, "structure_after_r2SCAN": {"cell_angstrom": [10.5, 10.5, 31.0], "elements": "Si O O O O O O Si O Si O O Si O Si Si O O O O O O O Si O Si Si Si O Si O O Si O Si O O O Si Si O O O O O O Si Si O O O O O O Si Si O O O O O Si Si O O O O Si O Si O Si Hf O O Hf O O Hf Hf Hf O O Hf O O Hf O O O O O O Hf Hf O O Hf O O O O O O O O Hf O O Hf O O Hf Hf O O Hf O O O O O O Hf O Hf O O O Hf O O O Hf Hf Hf Hf O O O O O Hf Hf O Tc O Tc O O O O O O O O O Tc Tc O Tc O O O O O O O O O O Tc B O O B", "tags": "11101010101011101001100101010110001111101001011000011100110100110100000121111222111222112121221211121112111222122122121122212111121221212121222211111111111111111111111111111111", "positions_angstrom": [[2.29, 8.412, 13.734], [2.065, 10.46, 10.645], [6.298, 4.937, 17.163], [4.388, 4.452, 5.976], [1.741, 6.279, 10.886], [7.135, 4.186, 5.909], [2.445, 2.113, 11.83], [8.097, 5.47, 6.285], [2.491, 8.385, 12.1], [2.338, 1.19, 5.721], [6.441, 1.356, 9.723], [5.652, 2.505, 7.354], [5.713, 6.305, 8.917], [7.147, 6.575, 9.657], [0.268, 5.693, 11.384], [0.326, 8.301, 8.346], [8.505, 8.605, 13.194], [5.387, 7.601, 7.954], [7.51, 8.94, 6.887], [6.524, 2.008, 12.32], [8.073, 7.846, 18.028], [2.685, 3.723, 7.688], [7.8, 0.941, 7.478], [1.733, 3.296, 10.992], [9.202, 10.196, 5.332], [6.144, 0.826, 11.207], [0.176, 9.542, 5.663], [3.289, 5.735, 10.89], [9.549, 5.746, 5.584], [3.179, 1.065, 10.829], [10.209, 6.612, 12.589], [5.148, 8.707, 5.692], [6.307, 1.23, 8.125], [0.181, 9.492, 7.277], [1.506, 9.009, 10.957], [7.952, 9.892, 16.056], [9.329, 7.869, 8.945], [4.382, 6.294, 9.844], [8.69, 6.355, 9.128], [5.132, 10.328, 5.948], [6.212, 7.614, 12.231], [1.743, 5.409, 5.748], [5.978, 4.854, 8.19], [3.055, 4.18, 10.61], [0.517, 6.892, 7.555], [3.478, 1.726, 9.366], [4.754, 10.068, 14.784], [0.481, 6.482, 5.981], [0.49, 7.967, 5.196], [2.345, 2.781, 5.263], [3.814, 0.568, 5.403], [7.015, 10.026, 11.56], [1.471, 8.438, 9.434], [0.616, 4.149, 11.779], [2.765, 4.144, 6.118], [6.256, 7.944, 6.623], [9.66, 5.634, 10.21], [6.039, 9.543, 13.944], [8.501, 5.274, 7.86], [4.576, 0.515, 11.419], [6.557, 0.323, 5.286], [7.849, 10.387, 6.216], [6.994, 8.959, 12.782], [-0.014, 8.974, 11.509], [1.267, 0.123, 5.091], [1.144, 2.72, 9.559], [5.297, 0.058, 7.574], [2.272, 2.344, 8.434], [1.971, 1.234, 7.304], [5.749, 4.013, 6.8], [7.004, 6.656, 6.005], [10.051, 8.215, 12.899], [9.692, 2.08, 25.145], [4.401, 7.247, 21.375], [6.952, 3.82, 21.921], [0.474, 5.451, 21.471], [9.352, 5.962, 20.392], [3.294, 3.828, 25.572], [1.852, 7.327, 24.05], [4.442, 5.577, 25.138], [3.592, 9.147, 17.681], [9.439, 2.072, 19.762], [6.715, 9.17, 19.957], [9.69, 5.579, 25.153], [5.692, 5.578, 23.553], [5.734, 0.326, 25.519], [0.311, 2.121, 21.388], [9.654, 0.433, 21.672], [8.542, 7.33, 25.58], [6.948, 2.11, 19.996], [8.546, 0.336, 25.58], [6.834, 0.345, 21.953], [8.543, 3.828, 25.575], [4.441, 9.074, 25.143], [0.357, 9.166, 21.466], [0.442, 9.072, 23.568], [5.037, 7.279, 17.684], [8.188, 3.815, 20.221], [9.132, 4.418, 18.277], [0.485, 3.83, 25.518], [9.122, 8.686, 20.754], [2.58, 7.744, 16.684], [4.24, 1.932, 19.436], [2.97, 9.076, 23.756], [1.236, 7.313, 21.841], [1.435, 1.83, 19.696], [5.422, 5.569, 21.44], [8.221, 2.08, 23.756], [0.486, 0.329, 25.518], [7.107, 7.329, 24.046], [4.724, 1.224, 14.431], [3.294, 7.327, 25.57], [9.693, 9.078, 25.155], [5.525, 2.095, 21.452], [8.22, 9.081, 23.769], [2.966, 5.577, 23.754], [2.821, 0.401, 20.131], [0.448, 2.078, 23.562], [4.473, 3.81, 21.532], [1.698, 0.356, 21.911], [0.44, 5.582, 23.566], [2.973, 2.076, 23.761], [5.735, 3.834, 25.518], [8.153, 0.311, 20.306], [3.294, 0.325, 25.574], [7.861, 7.344, 20.041], [1.602, 3.793, 21.933], [9.608, 3.795, 21.641], [5.994, 6.429, 14.608], [7.108, 0.33, 24.052], [1.122, 9.676, 19.7], [8.219, 5.58, 23.765], [5.734, 7.324, 25.514], [0.316, 0.643, 18.323], [7.105, 3.83, 24.046], [5.34, 9.048, 21.381], [4.441, 2.077, 25.15], [6.885, 7.303, 21.882], [5.695, 2.084, 23.568], [0.153, 1.915, 16.728], [0.484, 7.329, 25.528], [5.695, 9.073, 23.561], [1.856, 3.827, 24.045], [1.857, 0.326, 24.047], [4.059, 5.927, 12.331], [0.157, 5.28, 18.154], [3.324, 9.564, 14.228], [0.258, 2.434, 15.01], [1.232, 4.978, 19.519], [0.699, 8.667, 13.962], [1.828, 2.936, 14.626], [4.885, 9.849, 16.334], [7.194, 2.434, 15.066], [6.806, 5.485, 19.903], [0.114, 9.546, 16.866], [2.487, 0.216, 17.889], [3.996, 9.261, 19.606], [5.791, 5.992, 13.007], [5.934, 2.474, 13.997], [9.223, 7.613, 15.632], [4.81, 5.575, 17.574], [4.333, 0.407, 21.534], [4.312, 3.26, 17.296], [3.618, 5.651, 16.148], [0.007, 6.948, 17.975], [8.989, 10.331, 18.531], [0.94, 4.733, 16.773], [9.654, 3.677, 14.686], [4.255, 5.19, 19.14], [2.719, 7.012, 14.43], [5.184, 4.009, 13.841], [8.993, 8.806, 16.811], [2.923, 6.81, 15.784], [10.364, 1.124, 14.0], [6.999, 5.053, 12.325], [4.241, 2.611, 18.352]]}, "run_times": ["melt and quench of 2 cells with the learned potential PET-MAD, 64 runs (176 atoms): 3,810 to 7,221 s each on 4 vCPUs (AMD EPYC).", "r²SCAN relaxation, 127 runs (176 atoms): 197 to 989 s each on 16 vCPUs (AMD EPYC, Intel Xeon).", "HSE06 single point, 3 runs (176 atoms): 1,290 to 1,454 s each on 16 vCPUs (AMD EPYC, Intel Xeon)."]}